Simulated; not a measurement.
{"property": "core-level binding energies and their shifts (XPS)", "surface": "bare CoSi₂(111), ending in a Si–Co–Si trilayer", "species": "Si2H6 (disilane), after a reaction on the surface. It is split into SiH3 (bonded to the surface's Co) and SiH3 (bonded to the surface's Co and Si). Within the adsorbate 1 Si–Si bond opened.", "structure_from": "r²SCAN+rVV10 in our DFT code relaxed it, after a search with a learned potential. That search was for the whole adsorbate and met this product on the way, so other products may lie lower, and the barrier to it wasn't calculated. In that functional it lies at -2.40 eV from the clean slab and the free adsorbate.", "series": ["Core levels of the products of the adsorption of Si2H6 on bare silicides and aluminides, changing the compound"], "slab": "The slab was cut from the bulk crystal, with 3 Si–Co–Si trilayers. The lowest is held at the bulk's places. Here its cell has 56 Si, 27 Co and 6 H in all, on 1.10 nm², which makes 0.91 of the added species per nm².", "definition": "A binding energy is the energy that takes one electron out of that atom's core shell, with the other electrons relaxed and the nuclei held, as in the main line of an X-ray photoelectron spectrum (XPS). It counts from the Fermi level. For a shift from a gas, the clean face's work function is added. A shift is this line less the other, so that a positive one is a higher binding energy. Its initial-state part is the change in the depth of the shell's Kohn–Sham level without a hole, and its final-state part is the rest, which is negative where the hole is better screened. Satellites, multiplets and vibrations are left out.", "method": "Plane-wave PAW DFT in VASP 6.6.1, in r²SCAN, RPBE and PBEsol, all on that one structure, with a cutoff of 450 eV, real-space projectors, Gaussian smearing of 0.15 eV, a shifted 3×3 mesh, and the Coulomb kernel cut off across the vacuum. The PAW files are Si_GW, Co and H. Each energy is the difference of two self-consistent total energies, with and without the hole (ΔSCF). The hole is spherical and has no spin, and the rest of the core is frozen. The runs have no spin. The electron goes to the Fermi level. Our own classical correction, for a charge and its mirror image with the calculated dipole, takes out the repulsion of the hole's periodic images. Charges are Bader's, from critic2, and count the hole's own. They're only a rough guide to a shift, since a hole makes its atom's basin swell, and the border between two atoms of one element moves easily. So a species' gain of Bader electrons overstates what the hole draws from the slab, most of all where its atom is bonded to the surface. A bond here is a distance within about 0.4 Å of the sum of two covalent radii. For H that is 0.3 Å, so a line's fragment may be named without an H that bridges to the surface.", "scale": "The calculation gives only differences, so each functional is made to match one measured line of each element, which no shift depends on: Si 2p3/2 at 107.1 eV in SiH4 gas (our estimate from the 107.3 eV that Ozaki et al., 2016 give for Si 2p, which we take for the doublet's centre); Co 2p3/2 at 778.06 eV from the Fermi level in CoTe₂ (as given by Shelke et al., 2025).", "known_errors": "Our lab check was on faces of metals, clean and with atoms or small molecules. r²SCAN missed 19 measured shifts of the substrate's own top atoms by 0.07 eV on average, or 20% of their mean size (RPBE by 0.06 eV and PBEsol by 0.06 eV), and by 0.1 at most, and had the right sign in 15 of the 15 of 0.2 eV or more. It missed 34 binding energies by 0.20 eV on average, or 0.05% (RPBE by 0.26 eV and PBEsol by 0.27 eV), and by 0.7 at most. In a change of those from one species or surface to another it missed by 0.29 eV, or 23% of the changes' mean size. That met our own marks. It had no case like this one, with such a species on this sort of substrate, so these values' errors may be larger. The scale of Co is set in a metallic crystal, and carries over to other materials less well. On such scales r²SCAN's binding energies of gases were off from measurements by -0.1 to +0.1 eV for Sn, -1.2 to -0.3 eV for Ti, -1.1 to -0.3 eV for Cr, +0.3 to +0.4 eV for Fe and +0.2 to +0.9 eV for Co (at most 0.3%), and no other element was tested. A distance between such a line and another element's has that error too, and shifts between like compounds should be surer. On the molecules by which we chose the PAW files, r²SCAN's shifts differed on average from those of all-electron PySCF, whose whole core relaxes, by 0.18 eV for Si (7%; 6 molecules; 0.11 eV in the final-state part alone) and 0.04 eV for Co (5%; 2 molecules; 0.17 eV in the final-state part alone). In tests on Al, Cu or Ru, a line moved by 0.02 eV on average and 0.07 at most with the holes twice as far apart, at the same coverage (6 holes, in PBEsol); by 0.01 eV on average and 0.02 at most with a finer k-mesh (6 holes, in PBEsol); by 0.04 eV on average and 0.14 at most with a cutoff of 600 eV and exact projectors (6 holes, in r²SCAN). At the top of a tall species the holes' distance moved one by 0.11 eV. No thicker slab of a metal was tested. No shift of a surface species from a free molecule was checked against measurements, and such a one also has the error of the face's vacuum level. The lines are for this coverage, and include the field of the species in the other cells. In three PBEsol tests outside metals, a quarter of the coverage moved a line by 0.14 to 0.37 eV, or 14 to 27% of the species' change to the vacuum level. A line also depends on its structure: bonds 0.02 Å shorter moved one molecule's Hf 4f by 0.22 eV.", "substrate": {"about": "Its own lines are of a hole in a supercell of 81 atoms of the bulk crystal, at the slab's calculated lattice. The scales' crystals have lattices of their own, so even a pure metal's line can differ a little from the one that sets its scale.", "binding_energy_eV": {"Co 2p3/2": {"r²SCAN": 778.54, "RPBE": 778.61, "PBEsol": 778.59}, "Si 2p3/2": {"r²SCAN": 99.39, "RPBE": 99.5, "PBEsol": 99.58}}, "clean_face's_work_function_eV": {"r²SCAN": 5.29, "RPBE": 5.06, "PBEsol": 5.2}, "work_function_with_the_species_in_r²SCAN_eV": 5.09}, "lines": [{"line": "Si 2p3/2", "atom": "Si1", "which_is": "Si in SiH3, bonded to 3 H, and to Co and Si of the surface", "atoms_like_it_with_itself": 1, "bond_lengths_ang": {"H": [1.49, 1.49, 1.71], "surface Co": [2.22], "surface Si": [2.47]}, "height_over_the_clean_face's_outermost_heavy_atom_ang": 1.7, "binding_energy_eV": {"r²SCAN": 99.9, "RPBE": 99.93, "PBEsol": 99.95}, "shifts": [{"from": "the substrate's own line", "eV": {"r²SCAN": 0.51, "RPBE": 0.44, "PBEsol": 0.38}, "initial-state_part_in_r²SCAN_eV": 0.06, "final-state_part_in_r²SCAN_eV": 0.45}, {"from": "free Si2H6's Si bonded to 3 H and Si", "eV": {"r²SCAN": -1.39, "RPBE": -1.58, "PBEsol": -1.47}, "initial-state_part_in_r²SCAN_eV": 1.58, "final-state_part_in_r²SCAN_eV": -2.97}], "in_r²SCAN": {"bader_charge_without_and_with_the_hole_e": [1.82, 0.77], "species'_gain_of_bader_electrons_with_the_hole": 1.09, "correction_for_the_hole's_images_already_included_eV": -0.01}}, {"line": "Si 2p3/2", "atom": "Si2", "which_is": "Si in SiH3, bonded to 3 H, and to Co of the surface", "atoms_like_it_with_itself": 1, "bond_lengths_ang": {"H": [1.5, 1.5, 1.51], "surface Co": [2.35]}, "height_over_the_clean_face's_outermost_heavy_atom_ang": 1.8, "binding_energy_eV": {"r²SCAN": 99.24, "RPBE": 99.33, "PBEsol": 99.36}, "shifts": [{"from": "the substrate's own line", "eV": {"r²SCAN": -0.15, "RPBE": -0.17, "PBEsol": -0.22}, "initial-state_part_in_r²SCAN_eV": -0.89, "final-state_part_in_r²SCAN_eV": 0.74}, {"from": "free Si2H6's Si bonded to 3 H and Si", "eV": {"r²SCAN": -2.05, "RPBE": -2.19, "PBEsol": -2.07}, "initial-state_part_in_r²SCAN_eV": 0.62, "final-state_part_in_r²SCAN_eV": -2.67}], "in_r²SCAN": {"bader_charge_without_and_with_the_hole_e": [1.96, 1.04], "species'_gain_of_bader_electrons_with_the_hole": 0.97, "correction_for_the_hole's_images_already_included_eV": -0.02}}, {"line": "Si 2p3/2", "atom": "Si3", "which_is": "surface Si bonded to H, 3 Co and 3 Si, and to Si of the species", "atoms_like_it_with_itself": 1, "bond_lengths_ang": {"H": [1.65], "Co": [2.25, 2.25, 2.29], "Si": [2.56, 2.59, 2.61], "species Si": [2.47]}, "height_over_the_clean_face's_outermost_heavy_atom_ang": -0.1, "binding_energy_eV": {"r²SCAN": 99.43, "RPBE": 99.51, "PBEsol": 99.59}, "shifts": [{"from": "the substrate's own line", "eV": {"r²SCAN": 0.04, "RPBE": 0.02, "PBEsol": 0.01}, "initial-state_part_in_r²SCAN_eV": 0.02, "final-state_part_in_r²SCAN_eV": 0.02}], "in_r²SCAN": {"bader_charge_without_and_with_the_hole_e": [0.85, -0.18], "correction_for_the_hole's_images_already_included_eV": 0.0}}, {"line": "Co 2p3/2", "atom": "Co4", "which_is": "surface Co bonded to 7 Si, and to Si of the species", "atoms_like_it_with_itself": 2, "bond_lengths_ang": {"Si": "2.22 to 2.41", "species Si": [2.35]}, "height_over_the_clean_face's_outermost_heavy_atom_ang": -0.5, "binding_energy_eV": {"r²SCAN": 778.55, "RPBE": 778.59, "PBEsol": 778.57}, "shifts": [{"from": "the substrate's own line", "eV": {"r²SCAN": 0.01, "RPBE": -0.02, "PBEsol": -0.02}, "initial-state_part_in_r²SCAN_eV": 0.11, "final-state_part_in_r²SCAN_eV": -0.1}], "in_r²SCAN": {"bader_charge_without_and_with_the_hole_e": [-1.19, -0.86], "range_of_the_like_atoms'_initial-state_shifts_from_this_one_eV": [0.0, 0.17], "correction_for_the_hole's_images_already_included_eV": 0.0}}], "agreement_of_the_functionals": {"shifts_whose_sign_they_agree_on": 4, "shifts_whose_sign_they_disagree_on": 0, "other_shifts_within_0.1_eV_of_zero_in_one_or_more": 2, "their_mean_span": "0.10 eV, or 14% of the shifts' mean size"}, "clean_face's_top_atoms'_binding_energies_in_r²SCAN_eV": ["Si bonded to 3 Co and 3 Si, 0.0 Å deep: 98.54", "Co bonded to 7 Si, 0.7 Å deep: 778.24", "Si bonded to 4 Co and 3 Si, 1.4 Å deep: 99.23", "Si bonded to 4 Co, 2.9 Å deep: 99.33"], "structure": {"about": "In Å, with z along the outward normal. The atoms with lines are numbered, and the rest of the species and the slab's nearest atoms follow.", "cell_ang": [[11.259, 0.0, 0.0], [-5.629, 9.75, 0.0], [0.0, 0.0, 21.0]], "atoms": ["Si1 0.00 0.00 0.00", "Si2 -1.77 -3.64 0.18", "Si3 0.10 1.77 -1.72", "Co4 -1.77 -3.71 -2.17", "H -1.63 -4.98 0.83", "H -0.63 -2.83 0.74", "H -2.99 -3.03 0.79", "H 0.13 1.71 -0.06", "H 1.15 -0.13 0.93", "H -1.24 0.07 0.81", "Co 0.08 -0.48 -2.16", "Si -1.82 -1.54 -1.71", "Co -1.78 2.79 -2.41", "Co 1.98 2.80 -2.40", "Si -3.68 -4.82 -1.70", "Si 0.13 -4.83 -1.67", "Si 0.09 -2.63 -3.10", "Si -1.76 -5.86 -3.12", "Si -3.66 -2.65 -3.11", "Si -1.78 -3.71 -4.57", "Si 0.09 3.90 -3.13", "Si 1.96 0.60 -3.09", "Si -1.78 0.62 -3.11", "Si 2.01 -1.59 -1.67"]}, "run_times": ["the ground state of a slab in VASP, in PBEsol and then RPBE and then r²SCAN (89 atoms): 1,897 s on 16 vCPUs (AMD EPYC).", "a core hole of a slab in VASP, in PBEsol and then RPBE and then r²SCAN, 4 runs (89 atoms): 922 to 1,654 s each on 16 vCPUs (AMD EPYC, Intel Xeon)."]}